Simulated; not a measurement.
{"formula": "Zr2Te", "space_group": "Pnma", "property": "surface energy and work function", "of": {"face": "(1 0 0)", "termination": "Te, with Zr at 0.31 Å and Zr at 1.62 Å beneath it as cut"}, "method": {"name": "r²SCAN on a slab", "program": "dft", "known_error": "In our r²SCAN tests, work functions were 0.2 eV too low on average and up to 0.7 (37 faces of 16 crystals), and five elements' mean surface energies within 21% of measurement; compounds' are untested."}, "notes": ["The surface stress is rough: in our test on one face of a metal, it went from 0.8 to 1.9 N/m with the mesh and the thickness.", "The cut breaks 19.3 Zr–Te (2.93 to 3.14 Å) and 9.7 Zr–Zr (3.72 Å) bonds per nm², for the two new faces together.", "The slab is bare and stoichiometric. A learned potential (PET-OMat) chose its cut and starting positions, from which r²SCAN relaxed it. A reconstruction may have been missed, and no other thickness was tried.", "The values leave out spin–orbit coupling."], "values": {"surface_energy_J_per_m2": 0.97, "work_function_eV": 3.79, "tensile_surface_stress_averaged_over_directions_N_per_m": 0.4, "outer_atoms_move_out_from_slab_middle_A": {"Te": 0.04}}, "structure": {"cell": {"a": 20.027, "b": 3.863, "c": 10.722}, "sites": [["Zr", "4c", 0.0154, 0.25, 0.1089], ["Zr", "4c", 0.1043, 0.25, 0.8533], ["Zr", "4c", 0.1586, 0.25, 0.5425], ["Zr", "4c", 0.276, 0.25, 0.2487], ["Zr", "4c", 0.3545, 0.25, 0.5788], ["Zr", "4c", 0.4673, 0.25, 0.8891], ["Te", "4c", 0.1306, 0.25, 0.2808], ["Te", "4c", 0.2395, 0.25, 0.9636], ["Te", "4c", 0.4271, 0.25, 0.1617]], "relaxed_in": "r²SCAN", "starting_structure": "a calculated one from the Materials Project", "slab": {"atoms": 36, "thickness_A": 20.0, "surface_cell": {"a": 3.86, "b": 10.72, "gamma": 90.0}}}, "ground_state": {"method": "r²SCAN", "program": "dft", "energy_above_hull_meV_per_atom": 1, "magnetic_order": "none"}, "run_times": {"this_property": ["The learned potential PET-OMat, first guess at the structure, which DFT may not use (36 atoms): 10 s on 4 vCPUs (AMD EPYC).", "The learned potential PET-OMat, screening and relaxations of candidate slabs, 4 runs: from 45 s (at most 112 atoms, 1 face) to 5.9 min (at most 112 atoms, 12 faces) on 16 vCPUs (AMD EPYC), summing to 10 min.", "r²SCAN relaxation in a fixed cell, 5 runs (cell with vacuum): from 83 s (36 atoms, 40 k-points, 5 steps) to 3.8 min (72 atoms, 20 k-points, 7 steps) on 16 vCPUs (AMD EPYC), summing to 12 min.", "r²SCAN single point, 8 runs: from 68 s (36 atoms, 42 k-points, cell with vacuum) to 2.5 min (72 atoms, 42 k-points, cell with vacuum) on 16 vCPUs (AMD EPYC), summing to 12 min.", "Together these used 9.2 vCPU-hours.", "These runs were for 5 cuts of its faces together."]}}